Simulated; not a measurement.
{"formula": "Rb5NpS6", "space_group": "C2/m", "property": "orbital make-up of the electronic states", "method": {"name": "r²SCAN+rVV10, with Löwdin's projections of the states", "program": "our DFT code", "known_error": "In our tests on 61 crystals, our DFT code and VASP agreed within 0.05 eV on a centre and 1 point on a share nine times in ten, but another choice of orbitals often changes a share by 10 to 60% of itself, and typically moves a centre by 0.1 eV, or by 0.3 for an early metal's d and 0.7 for a metal's p."}, "notes": ["Our DFT code projects the states on free atoms' orbitals, made orthogonal by Löwdin's method, and our own script averages over energy, so counts and shares are approximate.", "A shell's centre is the mean energy of the middle 80% of its filled states, over all its element's atoms, and its marks are the means around their 10% and 90% points. Its count includes its share of the bonds, so a formally empty shell has one too.", "Energies are from the valence-band top, and states are counted down to −12 eV, or −17 for Rb 4p, Np 6d and S 3p. A shell may have gaps between its marks, so its centre is a mean and needn't be a level. Weight in a distant band can pull a mark far out, and the centre too.", "In reality the 5f states of Np are much changed by spin–orbit coupling and by correlation, which are left out, so their figures are only a rough guide.", "The shares of the highest filled and the lowest empty state are means over any states that are degenerate with them. Those within 0.3 eV can differ, since a flatter band nearby can outweigh that state.", "The rest of the states lies in shells that aren't named, such as most elements' outer s, or in no orbital, as between the atoms. Most metals' empty p shells aren't projected on, so their neighbours' counts and shares take in part of that weight.", "The d shell of Np is wide enough to take in part of the neighbours' states, so its weight in the filled states can be too high.", "These states are calculated without spin–orbit coupling, which would split Rb 4p.", "The remaining notes are on the crystal's structure and ground state.", "With spin–orbit coupling a gap in r²SCAN+rVV10 is usually too narrow, so it needn't be nearer the real one than the gap without."], "caution": "The crystal's structure or ground state is in some doubt; see the notes after the results.", "values": {"filled_shells": {"Rb 4p": {"electrons_per_atom": 6.0, "centre_eV": -10.22, "lower_mark_eV": -10.8, "upper_mark_eV": -9.7}, "Np 6d": {"electrons_per_atom": 3.0, "centre_eV": null, "lower_mark_eV": null, "upper_mark_eV": -2.0}, "Np 5f": {"electrons_per_atom": 3.9, "centre_eV": -1.14, "lower_mark_eV": -1.4, "upper_mark_eV": -1.0}, "S 3p": {"electrons_per_atom": 4.7, "centre_eV": -1.33, "lower_mark_eV": -2.3, "upper_mark_eV": -0.2}}, "shares_within_0.3_eV_of_the_valence_band_top_percent": {"S 3p": 97, "the rest": 3}, "shares_within_0.3_eV_of_the_conduction_band_bottom_percent": {"Np 5f": 100}, "shares_of_the_highest_filled_state_percent": {"S 3p": 98, "the rest": 2}, "shares_of_the_lowest_empty_state_percent": {"Np 5f": 100}}, "structure": {"cell": {"a": 7.913, "b": 13.426, "c": 7.643, "beta": 110.26}, "sites": [["Rb", "2a", 0, 0, 0], ["Rb", "4g", 0, 0.3208, 0], ["Rb", "4h", 0, 0.1637, 0.5], ["Np", "2d", 0, 0.5, 0.5], ["S", "4i", 0.3131, 0, 0.7049], ["S", "8j", 0.1992, 0.3671, 0.7025]], "relaxed_in": "r²SCAN+rVV10", "starting_structure": "a calculated one from the Alexandria database"}, "ground_state": {"method": "r²SCAN+rVV10", "program": "our DFT code", "energy_above_hull_meV_per_atom": 118, "magnetic_order": "none"}, "notes_on_the_results": {"notes": ["Part of Np 6d lies far down, among the s bands, which pull its lower mark down to −11.6 eV, and can pull its centre too, which comes out at −4.13 eV, so neither is given as a value.", "The highest energy at which Rb 4p holds most of the states is −9.45 eV, and the next band begins 6.85 eV above that.", "The remaining notes are on the crystal's structure and ground state.", "At its size, the gap in r²SCAN+rVV10 is typically 20 to 40% too narrow, by our tests, and can be under half the real one."]}, "run_times": {"this_property": ["Our DFT code, r²SCAN+rVV10 single point with density of states (12 atoms, 100 k-points, 648-point k-mesh for the density of states): 57 s on 16 vCPUs (Intel Xeon)."]}}